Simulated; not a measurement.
{"formula": "KCr3Se3", "space_group": "P6_3/m", "property": "altermagnetism and spin splitting", "method": {"name": "r²SCAN", "program": "dft", "known_error": "Its classing of a given order agreed with a second analysis for all 137 antiferromagnets in our tests, so it is as sure as the calculated order and structure."}, "notes": ["In the calculated order, spins are opposed in all of the Cr–Cr pairs at 2.85 Å and in none at 3.00 Å. The real crystal's pattern can be another.", "The remaining notes are on the crystal's structure and ground state.", "r²SCAN can choose the wrong magnetic order, or give one to a crystal that really has none.", "r²SCAN puts the magnetic metals Cr, Fe and Co too low in energy beside many of their compounds, so this crystal's energy above the hull may be too high."], "caution": "The crystal's structure or ground state is in some doubt; see the notes after the results.", "values": {"is_altermagnet": false, "largest_spin_moment_within_a_sphere_μB": 3.24}, "structure": {"cell": {"a": 9.083, "c": 4.52}, "sites": [["K", "2c", "1/3", "2/3", 0.25], ["Cr", "6h", 0.0365, 0.2063, 0.25], ["Se", "6h", 0.3487, 0.2866, 0.25]], "relaxed_in": "r²SCAN", "starting_structure": "a guess, made by putting other elements into another crystal's structure, and relaxing or resizing it with learned potentials"}, "ground_state": {"method": "r²SCAN", "program": "dft", "energy_above_hull_meV_per_atom": 8, "magnetic_order": "antiferromagnetic"}, "notes_on_the_results": {"notes": ["It isn't an altermagnet, since an inversion takes one spin's atoms to the other's, which makes the two spins' bands the same at every k-point. None of the orders that were searched is one.", "The remaining notes are on the crystal's structure and ground state.", "Without a U, the gap in r²SCAN of a compound with moments on an open d shell can be several times too narrow."]}}